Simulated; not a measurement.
{"formula": "SrCaGaSn", "space_group": "Amm2", "property": "plasma frequency and Fermi velocity", "method": {"name": "r²SCAN", "program": "The DFT code and BoltzTraP2 26.3.1", "known_error": "In our tests on 28 metals, its plasma frequencies missed the measured ones by 13% in the median and were mostly too high, most of all in the magnets Fe and FeSn, at 1.7 and 2.6 times the measured."}, "notes": ["BoltzTraP2 interpolated the bands from 268 irreducible k-points. The sums over the Fermi surface are at 300 K, without spin–orbit coupling. The plasma frequency is Drude's, unscreened. All electrons are taken to have one mean free path λ, which isn't calculated. Correlations that make electrons heavier are left out."], "structure": {"cell": {"a": 4.409, "b": 4.711, "c": 11.832}, "sites": [["Sr", "2a", 0, 0, 0], ["Ca", "2b", 0.5, 0, 0.2773], ["Ga", "2b", 0.5, 0, 0.5703], ["Sn", "2a", 0, 0, 0.7139]], "relaxed_in": "r²SCAN", "starting_structure": "a calculated one from the Alexandria database"}, "values": {"plasma_frequency_eV": 2.33, "rms_fermi_velocity_1e5_m_per_s": 4.79, "resistivity_times_mean_free_path_1e-16_ohm_m2": 44.3, "lowest_plasma_frequency_eV": 1.04, "highest_plasma_frequency_eV": 3.59, "resistivity_times_mean_free_path_along_best_axis_1e-16_ohm_m2": 19.0, "resistivity_times_mean_free_path_along_worst_axis_1e-16_ohm_m2": 194}, "ground_state": {"method": "r²SCAN", "program": "dft", "energy_above_hull_meV_per_atom": 57, "magnetic_order": "none"}, "notes_on_the_results": {"notes": ["The plasma frequency is 3.59 eV along b, 1.55 along a and 1.04 along c, with a root mean square of 2.33. On their own k-mesh, these sums have 0.28 states per eV and atom at the Fermi level.", "The resistivity times λ is 19.0 × 10⁻¹⁶ Ω m² along b, 99.5 along a and 194 along c, with a harmonic mean of 44.3."]}, "run_times": {"this_property": ["r²SCAN single point with band energies, 3 runs (4 atoms, 420 k-points): from 19 s (bands at 106 k-points) to 36 s (bands at 320 k-points) on 4 vCPUs (AMD EPYC), summing to 77 s.", "BoltzTraP2, band interpolation and Boltzmann transport, 2 runs (4 atoms, 3 bands): 2 s (106 irreducible k-points) and 2 s (268 irreducible k-points) on 4 vCPUs (AMD EPYC).", "Together these used 5.4 vCPU-minutes."]}}